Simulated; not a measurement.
{"formula": "MgTi4Pt5", "space_group": "P4/mmm", "property": "orbital make-up of the electronic states", "method": {"name": "r²SCAN, with Löwdin's projections of the states", "program": "our DFT code", "known_error": "In our tests on 61 crystals, our DFT code and VASP agreed within 0.05 eV on a centre and 1 point on a share nine times in ten, but another choice of orbitals often changes a share by 10 to 60% of itself, and typically moves a centre by 0.1 eV, or by 0.3 for an early metal's d and 0.7 for a metal's p."}, "notes": ["Our DFT code projects the states on free atoms' orbitals, made orthogonal by Löwdin's method, and our own script averages over energy, so counts and shares are approximate.", "A shell's centre is the mean energy of the middle 80% of its filled states, over all its element's atoms, and its marks are the means around their 10% and 90% points. Its count includes its share of the bonds, so a formally empty shell has one too.", "Energies are from the Fermi level, and states are counted down to −12 eV, or −17 for Ti 3d. A shell may have gaps between its marks, so its centre is a mean and needn't be a level. Weight in a distant band can pull a mark far out, and the centre too.", "Densities of states are of both spins, and are converged to about 5%, except beside narrow peaks and in dips. Those at the Fermi level are averaged over about 0.1 eV, so beside a steep edge they take in its tail.", "The rest of the states lies in shells that aren't named, such as most elements' outer s, or in no orbital, as between the atoms. Most metals' empty p shells aren't projected on, so their neighbours' counts and shares take in part of that weight.", "These states are calculated without spin–orbit coupling, which would split Pt 5d.", "The remaining notes are on the crystal's structure and ground state.", "r²SCAN can give a metal moments that are too large, or that the real one lacks, and can choose the wrong order."], "caution": "The crystal's structure or ground state is in some doubt; see the notes after the results.", "values": {"filled_shells": {"Ti 3d": {"electrons_per_atom": 2.8, "centre_eV": -2.22, "lower_mark_eV": -5.4, "upper_mark_eV": -0.3}, "Pt 5d": {"electrons_per_atom": 9.0, "centre_eV": -4.09, "lower_mark_eV": -5.7, "upper_mark_eV": -2.3}}, "states_at_the_fermi_level_per_eV_per_atom": 0.49, "mean_states_per_eV_per_atom_in_ranges_from_the_fermi_level": {"−1.5 to 0 eV": 0.65, "−0.3 to 0 eV": 0.52, "0 to 0.3 eV": 0.52, "0 to 1.5 eV": 0.89}, "shares_at_the_fermi_level_percent": {"Ti 3d": 67, "Pt 5d": 20, "the rest": 14}, "states_at_the_fermi_level_per_eV_per_atom_of_its_element": {"Ti 3d": 0.81, "Pt 5d": 0.19}}, "structure": {"cell": {"a": 2.844, "c": 19.038}, "sites": [["Mg", "1a", 0, 0, 0], ["Ti", "2g", 0, 0, 0.1971], ["Ti", "2g", 0, 0, 0.399], ["Pt", "1d", 0.5, 0.5, 0.5], ["Pt", "2h", 0.5, 0.5, 0.1004], ["Pt", "2h", 0.5, 0.5, 0.2983]], "relaxed_in": "r²SCAN", "starting_structure": "a calculated one from the Alexandria database"}, "ground_state": {"method": "r²SCAN", "program": "our DFT code", "energy_above_hull_meV_per_atom": 14, "magnetic_order": "antiferromagnetic", "kind_of_order_is_decided_in_this_method": false}, "notes_on_the_results": {"notes": ["Within 1.5 eV of the Fermi level the density of states, per eV and atom and averaged over about 0.1 eV, is highest (1.30) at +1.15 eV. Within 1.5 eV of the Fermi level it is lowest (0.49) at the Fermi level.", "The remaining notes are on the crystal's structure and ground state.", "The magnetic order is undecided, since the lowest states are too close to rank with confidence."]}, "run_times": {"this_property": ["Our DFT code, r²SCAN single point with density of states (20 atoms, 432 k-points, 1,587-point k-mesh for the density of states, spin-polarised): 1.7 min on 16 vCPUs (Intel Xeon)."]}}